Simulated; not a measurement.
{"conductor": "WSi2 (C11b)", "boundary": "(116)[1-10] symmetric tilt boundary", "disorientation_deg": 60, "series": ["The resistance of grain boundaries in WSi2 (C11b): symmetric tilt about [1-10]", "The resistance of the (116)[1-10] symmetric tilt boundary in C11b conductors"], "method": "Landauer transmission at zero bias between two semi-infinite perfect crystals, from plane-wave PAW DFT in our DFT code, in r²SCAN, PBEsol, LAK (the meta-GGA of Lebeda, Aschebrock and Kümmel) and PBEsol+SOC (with spin–orbit coupling), all on one structure. The junction's potential comes from a slab of 183 atoms, with about 25 Å or more of each crystal, k-points that span 38 Å or more, a Gaussian smearing of 0.1 eV and no search for lower electronic states. The program then solved that slab again with Fermi–Dirac occupations at 300 K, on k-points that it chose for an error of 1% in the resistance (306 inequivalent ones in r²SCAN, where the table of runs counts the first run's). Each crystal's potential comes from a bulk run of its own. The plane waves fade out smoothly around 330 eV in r²SCAN, 330 eV in PBEsol, 570 eV in LAK and 330 eV in PBEsol+SOC. The conductance per area, G, is averaged over the electrons' energies at 300 K, with the atoms at rest, and is summed over 982 inequivalent k-points in r²SCAN, which the program refined. With G₁ and G₂ the perfect crystals' ballistic conductances, the specific resistance is 1/G − (1/G₁ + 1/G₂)/2, a formula that takes the arriving electrons' directions to be randomised. 1 fΩ m² is 10⁻¹⁵ Ω m².", "structure_found_by": "The clean boundary is flat, ordered and at 0 K. 538 trials on interatomic potentials, ranked by the learned potential PET-MAD, proposed its forms, at the crystal's own composition. r²SCAN relaxed the best in a periodic bicrystal, whose boundaries are about 13 Å apart, and this is the lowest that ended soundly, or the simplest that ties with it. It was then set between two perfect crystals at r²SCAN's lattice, which were held at the offset of that bicrystal's grains, and r²SCAN relaxed the 19 Å between them again, in a slab with about 7 Å or more of each.", "tests": "On 15 ordered grain boundaries in 11 conductors, 25 Å of each crystal in the slab changed the resistance by at most 0.5%. Relaxing a region about 10 Å thicker around each of those boundaries changed its resistance by at most 2%. As a second code, SIESTA with TBtrans repeated 200 of our smaller ordered boundaries in PBEsol, on the same structures and by the same formula. Of those, 95 had a guest, and 183 were drawn at random. It gave no result on 2 more. Our DFT code's whole resistance differed from SIESTA's by a median 1.3%, and by at most 20%.", "lab_check": "We found no usable measurement of the resistance of a boundary or fault in such a compound. On elemental metals' clean boundaries this method missed its lab check, as in earlier studies, since real polycrystals resisted up to several times as much.", "doubts": ["Some of these results are doubtful; see the notes after them."], "results": {"r²SCAN": {"specific_resistance_fOhm_m2": 3.44, "conductance_per_fOhm_m2": 0.1001, "perfect_crystal's_ballistic_conductance_per_fOhm_m2": 0.153, "percent_of_channels_reflected": 34.5, "program's_estimate_of_the_k_sum's_error_in_the_conductance_percent": 0.4}, "PBEsol": {"specific_resistance_fOhm_m2": 3.65, "conductance_per_fOhm_m2": 0.1038, "perfect_crystal's_ballistic_conductance_per_fOhm_m2": 0.167, "percent_of_channels_reflected": 37.9, "program's_estimate_of_the_k_sum's_error_in_the_conductance_percent": 0.4}, "LAK": {"specific_resistance_fOhm_m2": 3.39, "conductance_per_fOhm_m2": 0.09718, "perfect_crystal's_ballistic_conductance_per_fOhm_m2": 0.145, "percent_of_channels_reflected": 32.9, "program's_estimate_of_the_k_sum's_error_in_the_conductance_percent": 0.4}, "PBEsol+SOC": {"specific_resistance_fOhm_m2": 3.89, "conductance_per_fOhm_m2": 0.0997, "perfect_crystal's_ballistic_conductance_per_fOhm_m2": 0.163, "percent_of_channels_reflected": 38.8, "program's_estimate_of_the_k_sum's_error_in_the_conductance_percent": 0.4}}, "range_across_methods_as_percent_of_their_mean": 14.0, "resistivity_that_one_such_boundary_across_a_line_every_10_nm_would_add_uOhm_cm": {"r²SCAN": 34.4, "PBEsol": 36.5, "LAK": 33.9, "PBEsol+SOC": 38.9}, "copper_calculated_likewise": {"boundary": "Σ5 (210)[001] symmetric tilt boundary", "specific_resistance_fOhm_m2": {"r²SCAN": 0.142, "PBEsol": 0.14, "LAK": 0.146}, "this_boundary's_over_that": {"r²SCAN": 24, "PBEsol": 26, "LAK": 23}}, "the_boundary": {"about": "In r²SCAN, for the clean boundary in the periodic bicrystal. A bond joins unlike atoms within 3.27 Å. An atom is disturbed if its neighbours lie, as a root mean square, over a tenth of the shortest bond from their places in either grain.", "lattice_constants_A": [3.212, 3.212, 7.804], "energy_J_m2": 1.271, "excess_volume_A3_per_A2": 0.16, "repeat's_area_A2": 35.7, "the_boundary's_plane_is": "a mirror", "disturbed_atoms_per_nm2": 25.2, "net_bonds_missing_per_nm2": 11.2, "shortest_distances_A": {"bicrystal": {"Si–Si": 2.44, "Si–W": 2.5, "W–W": 2.7}, "bulk": {"Si–Si": 2.58, "Si–W": 2.61, "W–W": 3.21}}}, "its_electrons": {"method": "r²SCAN", "percent_reflected_at_0.15_eV_below_the_Fermi_level_at_it_and_0.15_eV_above": [23, 35, 39], "least_and_most_Bader_charge_e": {"between_the_crystals": {"Si": [-0.15, 0.03], "W": [0.02, 0.16]}, "in_the_lower_crystal": {"W": 0.08, "Si": -0.04}}}, "structure": {"repeat_in_the_plane_A": [[4.5419, 0.0, 0.0], [0.0, 7.8511, 0.0]], "lower_crystal": {"fills_the_heights_below_A": 2.903, "vectors_A": [[-4.5419, 0.0, 0.0], [0.0, -7.8511, 0.0], [2.2709, 1.9706, 1.1286]], "atoms_A": [["W", 3.406, 6.866, 5.724], ["Si", 3.406, 5.567, 7.992], ["Si", 3.406, 4.286, 10.229]]}, "atoms_between_A": [["Si", 3.406, 0.307, 3.453], ["W", 3.406, 2.923, 3.474], ["Si", 3.406, 5.528, 3.47], ["Si", 1.135, 2.275, 4.581], ["W", 1.135, 4.893, 4.607], ["Si", 1.135, 7.502, 4.6], ["Si", 3.406, 4.249, 5.716], ["W", 3.406, 6.858, 5.738], ["Si", 3.406, 1.626, 5.735], ["W", 1.135, 0.97, 6.845], ["Si", 1.135, 6.211, 6.845], ["Si", 1.135, 3.589, 6.863], ["Si", 3.406, 0.335, 7.967], ["W", 3.406, 2.966, 7.98], ["Si", 3.406, 5.554, 8.006], ["Si", 1.135, 2.298, 9.082], ["Si", 1.135, 7.533, 9.099], ["W", 1.135, 4.92, 9.163], ["Si", 3.406, 1.649, 10.241], ["Si", 3.406, 4.277, 10.271], ["W", 3.406, 6.862, 10.303], ["W", 1.135, 1.002, 11.23], ["Si", 1.135, 3.517, 11.343], ["Si", 1.135, 6.302, 11.355], ["Si", 3.406, 5.581, 12.577], ["Si", 3.406, 0.37, 12.577], ["W", 3.406, 3.003, 12.577], ["Si", 1.135, 6.302, 13.799], ["Si", 1.135, 3.517, 13.812], ["W", 1.135, 1.002, 13.925], ["W", 3.406, 6.862, 14.852], ["Si", 3.406, 4.277, 14.884], ["Si", 3.406, 1.649, 14.914], ["W", 1.135, 4.92, 15.991], ["Si", 1.135, 7.533, 16.056], ["Si", 1.135, 2.298, 16.072], ["Si", 3.406, 5.554, 17.148], ["W", 3.406, 2.966, 17.175], ["Si", 3.406, 0.335, 17.187], ["Si", 1.135, 3.589, 18.291], ["Si", 1.135, 6.211, 18.309], ["W", 1.135, 0.97, 18.309], ["Si", 3.406, 1.626, 19.419], ["W", 3.406, 6.858, 19.417], ["Si", 3.406, 4.249, 19.438], ["Si", 1.135, 7.502, 20.555], ["W", 1.135, 4.893, 20.548], ["Si", 1.135, 2.275, 20.573], ["Si", 3.406, 5.528, 21.685], ["W", 3.406, 2.923, 21.68], ["Si", 3.406, 0.307, 21.701]], "upper_crystal": {"fills_the_heights_above_A": 22.252, "vectors_A": [[4.5419, 0.0, 0.0], [0.0, 7.8511, 0.0], [-2.2709, -1.9706, 1.1286]], "atoms_A": [["W", 1.135, 0.985, 18.302], ["Si", 1.135, 2.284, 20.569], ["Si", 1.135, 3.565, 22.806]]}}, "notes_on_the_results": {"doubts": ["In r²SCAN, PBEsol, LAK and PBEsol+SOC: a crystal has few channels. ", "In the transmission's longer slab r²SCAN leaves a force of 0.23 eV/Å on a relaxed atom."]}, "run_times": ["r²SCAN relaxation between two leads, in our DFT code (87 atoms): 11 s on one H200.", "r²SCAN transmission in our DFT code (183 atoms): 275 s on one H200.", "PBEsol transmission in our DFT code (183 atoms): 256 s on one H200.", "LAK transmission in our DFT code (183 atoms): 651 s on one H200.", "PBEsol+SOC transmission in our DFT code (183 atoms): 6,743 s on one H200."]}